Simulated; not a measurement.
{"formula": "BaCaSn2O6", "space_group": "Pmc2_1", "property": "refractive index and optical absorption", "method": {"name": "r²SCAN by independent particles, moved to HSE06's gap, without excitons, local fields, phonons or spin–orbit coupling", "program": "dft", "known_error": "In our tests on 54 crystals with direct gaps over 1.2 eV, it missed the refractive index measured below the gap by 3% on average, while Abbe numbers were about a quarter too high, and absorption near the edge was often only half the measured."}, "notes": ["The onsets share the error of HSE06's gap. In our tests on 31 oxides and halides of Zn, Cd, Ga, In, Ge, Sn or Sb, HSE06's gap was nearly always narrower than the measured one, by 0.55 eV on average.", "The remaining notes are on the crystal's structure and ground state.", "The gap of an oxide of Zn, Cd, In or tetravalent Sn in r²SCAN is often half the real one."], "structure": {"cell": {"a": 8.132, "b": 5.713, "c": 5.755}, "sites": [["Ba", "2a", 0, 0.2432, 0], ["Ca", "2b", 0.5, 0.2493, 0.0622], ["Sn", "4c", 0.2585, 0.2491, 0.5194], ["O", "2a", 0, 0.2939, 0.5185], ["O", "2b", 0.5, 0.1643, 0.4864], ["O", "4c", 0.2314, 0.0352, 0.2329], ["O", "4c", 0.2998, 0.4661, 0.8014]], "relaxed_in": "r²SCAN", "starting_structure": "a calculated one from the Open Quantum Materials Database"}, "values": {"refractive_index_at_long_wavelengths": 1.97, "electronic_permittivity": 3.89, "refractive_index_at_589_nm": 2.02, "refractive_index_at_589_nm_by_polarisation": {"along a": 2.02, "along b": 2.02, "along c": 2.01}, "birefringence_at_long_wavelengths": 0.007, "birefringence_at_589_nm": 0.007, "abbe_number": 29, "onset_of_direct_absorption_at_1_per_μm_eV": 3.8, "onset_above_band_gap_eV": 0.47, "onset_of_direct_absorption_at_10_per_μm_eV": 4.32, "direct_absorption_at_589_nm_per_μm": 0, "efficiency_of_an_ideal_solar_cell_0.5_μm_thick_by_direct_absorption_percent": 0.5}, "ground_state": {"method": "r²SCAN", "program": "dft", "energy_above_hull_meV_per_atom": 47, "magnetic_order": "none"}, "notes_on_the_results": {"notes": ["Every transition is moved up by 0.90 eV, which makes the least direct gap 3.37 eV, as in HSE06. The band gap in HSE06 is 3.33 eV, and without phonons nothing is absorbed between the two.", "The transition across r²SCAN's least direct gap, at Γ, is weak: its Kane energy 2|p|²/m is 0.13 eV, as a mean over polarisations (0.40 along a, 0.00 along b and 0.00 along c). The first transition at that point whose mean Kane energy is 1 eV or more lies 0.45 eV higher.", "Direct absorption that is under 1 per μm, but can still matter in a thick piece, begins at the least direct gap of 3.37 eV.", "The polarisations' onsets lie close together: their spread, from where one reaches 1 per μm to where all do, is 0.05 eV.", "Up to 10 eV, the mean ε₂, smoothed by 0.1 eV, has a peak of 4.9 at 8.9 eV."]}, "run_times": {"this_property": ["HSE06 single point (20 atoms, 32 k-points): 21 s on 16 vCPUs (AMD EPYC).", "r²SCAN single point with independent-particle optics (20 atoms, 72 k-points, 36-point k-mesh for the optics, 163 bands, k·p interpolation between the k-points): 86 s on 4 vCPUs (AMD EPYC).", "r²SCAN single point with independent-particle optics (20 atoms, 72 k-points, 1 k-point for the optics, 49 empty bands): 36 s on 4 vCPUs (AMD EPYC).", "Together these used 14 vCPU-minutes."]}}